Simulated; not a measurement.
{"formula": "ZnCr2O4", "space_group": "Fd-3m", "property": "the gap in a hybrid made for molecules, with unscreened exchange at long range", "method": {"name": "a long-range corrected hybrid, starting from the crystal as relaxed in r²SCAN+U (U = 1 eV on Cr)", "program": "dft", "settings": {"hybrid": "LC-wPBE"}, "run_in": "LC-ωPBE", "as_run": ["The DFT code calculated the crystal as relaxed in r²SCAN+U, with no atom moved and in its magnetic order, in LC-ωPBE, which has no exact exchange at short range and 100% at long range, on PBE."], "in_general": "CAM-B3LYP (Yanai et al., 2004) and LC-ωPBE (Vydrov and Scuseria, 2006) lack a crystal's screening. Spin–orbit coupling and zero-point motion are left out. Allowing for those, in our tests CAM-B3LYP's gaps were 1 to 3 eV too wide in semiconductors and main-group oxides, and LC-ωPBE's 4 to 5, reaching 5 and 7 with partly filled d shells. CAM-B3LYP was within about 1 eV in alkali halides and alkaline-earth fluorides. The DFT code gives the levels and the moments. Our own scripts find the band edges, taking levels between the k-mesh's points from a like hybrid of shorter range."}, "notes": ["The DFT code calculated the crystal as relaxed in r²SCAN+U, with no atom moved and in its magnetic order, in LC-ωPBE, which has no exact exchange at short range and 100% at long range, on PBE."], "values": {"band_gap_by_LC-ωPBE_in_eV": 10.23}, "structure": {"origin_choice": 2, "cell": {"a": 8.33}, "sites": [["Zn", "8a", 0.125, 0.125, 0.125], ["Cr", "16d", 0.5, 0.5, 0.5], ["O", "32e", 0.2611, 0.2611, 0.2611]], "relaxed_in": "r²SCAN+U (U = 1 eV on Cr)", "starting_structure": "a measured one from the Crystallography Open Database"}, "notes_on_the_results": {"notes": ["Band gap (LC-ωPBE): 10.23 eV, direct. That is in the zone of the magnetic cell, which is twice as large as the crystal's primitive cell and folds its bands. r²SCAN+U's own gap is 3.09 eV, and direct.", "Moments in LC-ωPBE: Cr 2.45 (2.43 before) μB, with a net moment of 0.00 μB per formula unit."]}, "run_times": {"this_calculation": ["LC-ωPBE single point (28 atoms, 32 k-points, spin-polarised): 3.6 min on 16 vCPUs (Intel Xeon)."]}}